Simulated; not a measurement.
{"formula": "ThOs4As12", "space_group": "Im-3", "property": "band gap under pressure", "method": {"name": "r²SCAN, from cells of slightly less and more volume with the shape and atoms relaxed, at 0 K", "program": "dft", "known_error": "In our tests of r²SCAN on nine mostly stiff crystals without moments, the gap's dE/d ln V was on average 1.0 eV from the measured one and its dE/dP 7 meV per GPa, though a soft crystal's error per GPa can be many times that."}, "notes": ["The slopes leave out spin–orbit coupling, which can change them."], "structure": {"cell": {"a": 8.56}, "sites": [["Th", "2a", 0, 0, 0], ["Os", "8c", 0.25, 0.25, 0.25], ["As", "24g", 0, 0.1487, 0.347]], "relaxed_in": "r²SCAN", "starting_structure": "a calculated one from the Materials Project"}, "values": {"gap_slope_with_pressure_meV_per_GPa": 14.7, "gap_slope_with_log_volume_eV": -2.18, "least_direct_gap_slope_with_log_volume_eV": -3.0, "hydrostatic_bulk_modulus_GPa": 149}, "ground_state": {"method": "r²SCAN", "program": "dft", "energy_above_hull_meV_per_atom": 0, "band_gap_eV": 0.58, "band_gap_with_spin_orbit_eV": 0.53, "magnetic_order": "none"}, "notes_on_the_results": {"notes": ["With 2% less and more volume (steps of 0.02 in ln V), and the shape and atoms relaxed, the pressure changes by +3.12 and −2.83 GPa, which is a bulk modulus of 149 GPa.", "The r²SCAN gap changes by +44 meV when squeezed and by −44 meV when stretched, so dE/d ln V is −2.18 eV and dE/dP is 14.7 meV per GPa.", "The least direct gap changes by +61 meV when squeezed and by −60 meV when stretched, so its dE/d ln V is −3.00 eV and its dE/dP is 20.2 meV per GPa.", "The remaining notes are on the crystal's structure and ground state.", "At its size, the gap in r²SCAN is typically 20 to 40% too narrow, by our tests, and can be under half the real one."]}, "run_times": {"this_property": ["r²SCAN relaxation in a fixed cell, 3 runs (17 atoms, 5×5×5 k-mesh): from 10 s (2 steps) to 14 s (3 steps) on 16 vCPUs (AMD EPYC), summing to 36 s.", "r²SCAN single point with band energies, 3 runs (17 atoms, 5×5×5 k-mesh, bands at 9 k-points): 15 to 16 s each on 4 vCPUs (AMD EPYC), summing to 47 s.", "Together these used 13 vCPU-minutes."]}}